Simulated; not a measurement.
{"step": "H2O* + O* → 2 OH*", "face": "ε-TaN(10-11)", "about": "Part of a network of reactions for the thermal atomic layer deposition of TaN on itself. The slab was cut from the crystal at rev-vdW-DF2's lattice (a = 5.210, c = 2.913 Å), and is 9.2 Å thick, with its lowest 58% of atoms held and N outermost. In rev-vdW-DF2 it had the lowest surface energy of 12 endings with the film's own formula, of 4 low-index faces that aren't polar, each in its smallest cell. In rev-vdW-DF2's tests of this slab with Cl, CO and an adatom, a finer k-mesh than the energies' moved an energy of adsorption by up to 0.02 eV (0.7%), a wider cell (where the site was the same) by 0.006 eV (0.3%), and more held layers by 0.03 eV (1.1%), where the percentages are of those energies' mean size. Vibrations are taken on a rigid slab, so by the reduced mass the stretch of a bond to one of its N, other than H's, can be a quarter or more too low. The film is taken to be this form of the crystal, though it may grow in another, or be amorphous.", "method": "Plane-wave PAW DFT in our DFT code. rev-vdW-DF2 made the structures and vibrations, from starts that learned potentials proposed, and r²SCAN+rVV10, optB88-vdW and RPBE are single points on those structures. optB88-vdW is close kin to rev-vdW-DF2, so their agreement shows little, and RPBE has no dispersion, so it binds large fragments too weakly. A star marks what is adsorbed. Each fragment is alone in its cell on a clean face, where a film that grows is crowded and rough. Energies are electronic, with no zero-point energy unless they say so. The slab is Ta48N48, with its lowest 56 atoms held, in a cell of 1.12 nm² by 25 Å, with a dipole correction. Its k-mesh is 2×2 shifted for structures and 3×3 shifted for energies, which are extrapolated from a Gaussian smearing of 0.2 eV. Each energy had a search for lower electronic states. rev-vdW-DF2's also tested for a magnet, and the other methods have spin only where it found one. Wavenumbers are with the slab held still, so by the reduced mass the stretch of a bond to one of its atoms is too low, by up to about half where that atom is much the lighter. Reactants and products are each at their lowest found, and apart, from runs that aren't among those timed here. Atoms count as bonded within 1.22 times the sum of their covalent radii plus 0.1 Å, and hollows of different stacking aren't told apart.", "search": "The learned potential PET-MAD began 18 scans and 40 guesses with the bonds half made, and refined the lowest, which it also tried at 24 other places. Another learned potential climbed from 32 copies of the lowest tops. DFT tried 2 of the lowest paths, and a lower one may exist. Moves between sites and conformers are taken to be faster than the step. One calculator jumped between all these structures, which is the likely cause of any warning on its trajectory's energy.", "known_errors": ["Against 15 barriers of small molecules on Ru, Rh, Ir and NiAl, derived from measurements (three are those of functionals that match molecular beams, one of them RPBE), the mean absolute error was 0.41 eV (46% of the mean size) in rev-vdW-DF2, 0.50 (55%) in r²SCAN+rVV10, 0.35 (39%) in optB88-vdW and 0.16 (18%) in RPBE. On average rev-vdW-DF2 put the 7 from the gas 0.56 eV (77%) too low, the 5 splittings on the surface 0.29 eV (31%) too low and the 3 recombinations 0.28 eV (22%) too high. In rev-vdW-DF2, 29 differences between them of over 0.2 eV (0.87 on average) were 58% off, and 86% had the right sign. So rev-vdW-DF2 missed our pass mark (0.2 eV and 25%, with differences under 50% off and 85% right in sign). RPBE met it. Trends between faces are barely tested. No measured case had a halogen, a precursor or a large ligand, or was on Mo or a silicide.", "A random 162 steps were searched again on PET-MAD alone, about three times as hard and from another seed. In rev-vdW-DF2 its top was over 0.1 eV lower (about 14% of a typical barrier) in 24, and that much higher in 11. Only 10 of the lower ones were converged saddles that lead to the products, and those were at most 0.5 eV lower.", "As a test of the program alone, VASP made r²SCAN+rVV10 single points on the same structures for 1099 steps of smaller fragments without spin. Its barriers differed from our DFT code's by a mean 0.004 eV (0.6% of their mean size), and by at most 0.03."], "outcome": "The top is a saddle that was converged on DFT's forces, with a negative curvature along its mode. DFT relaxations from its two sides gave the structures before and after it. Those could stop at 0.05 eV/Å, so either may be a shelf and no true minimum.", "top_above_the_reactants_eV": {"rev-vdW-DF2": 0.4, "r²SCAN+rVV10": 0.46, "optB88-vdW": 0.41, "RPBE": 0.49, "range": "0.09 eV, 20% of their mean size (0.06 eV without RPBE)"}, "reaction_energy_eV": {"rev-vdW-DF2": -0.72, "r²SCAN+rVV10": -0.78, "optB88-vdW": -0.71, "RPBE": -0.54, "range": "0.24 eV, 35% of their mean size (0.07 eV without RPBE)", "signs": "agree"}, "rates": {"about": "By transition-state theory, at kT/h over the highest in free energy of the top and the two sides, with no tunnelling, diffusion or count of equivalent paths. Where two fragments meet, a constant is per site, and is to be multiplied by both coverages. The adsorbate's atoms vibrate harmonically on a rigid slab, with imaginary modes and those under 50 cm⁻¹ raised to that, which understates the entropy of what is loosely bound.", "°C": [200, 300, 400], "forward": {"rev-vdW-DF2_zero_point_change_to_the_top_eV": -0.13, "rev-vdW-DF2_prefactor_over_the_top_at_300_°C_per_s": "1.8e+12", "log10_rate_constant_per_s": {"rev-vdW-DF2": [9.3, 9.9, 10.2], "r²SCAN+rVV10": [8.7, 9.3, 9.8], "optB88-vdW": [9.2, 9.8, 10.1], "RPBE": [8.4, 9.1, 9.5], "range": [0.9, 0.8, 0.7], "range_without_RPBE": [0.6, 0.6, 0.4]}}, "backward": {"rev-vdW-DF2_zero_point_change_to_the_top_eV": -0.13, "rev-vdW-DF2_prefactor_over_the_top_at_300_°C_per_s": "8.2e+12", "log10_rate_constant_per_s": {"rev-vdW-DF2": [2.3, 4.2, 5.5], "r²SCAN+rVV10": [1.1, 3.2, 4.7], "optB88-vdW": [2.3, 4.2, 5.5], "RPBE": [3.3, 5.0, 6.2], "range": [2.2, 1.8, 1.5], "range_without_RPBE": [1.2, 1.0, 0.8]}}}, "in_rev-vdW-DF2": {"apart": {"H2O*": "O to 1 Ta", "O*": "O to 2 Ta", "OH*": "O to 2 Ta"}, "along_the_path": {"before": {"eV_against_the_top_on_the_structures_mesh": -0.37, "parting_O1–H2_Å": 0.98, "forming_H2–O4_Å": 3.06, "bonded": "O to 1 Ta; O to 2 Ta"}, "top": {"eV_against_the_top_on_the_structures_mesh": 0.0, "parting_O1–H2_Å": 1.26, "forming_H2–O4_Å": 1.24, "bonded": "O to 1 Ta; O to 2 Ta"}, "after": {"eV_against_the_top_on_the_structures_mesh": -1.18, "parting_O1–H2_Å": 5.52, "forming_H2–O4_Å": 0.97, "bonded": "O to 2 Ta (×2)"}}, "at_the_top": {"bonds_to_the_slab_Å": {"O1–Ta(s)": [2.17], "O4–Ta(s)": [2.02, 2.19]}, "own_bonds_Å": {"O1–H2": 1.26, "O1–H3": 0.97, "H2–O4": 1.24}, "bader_charge_e": -1.24, "bader_charges_e": {"O1": -1.18, "H2": 0.61, "H3": 0.55, "O4": -1.23}, "work_function_eV": {"clean": 4.28, "with_it": 4.26}, "d_band_centre_of_the_bonded_atoms_when_clean_eV": 0.88, "largest_move_of_a_slab_atom_Å": 0.13, "wavenumbers_cm-1": "1127i 174 205 291 401 430 527 655 814 1189 1472 3649", "structure_Å": "O1 0.00 0.00 1.33; H2 0.41 1.16 1.08; H3 -0.91 0.02 1.68; O4 0.82 2.21 0.56; Ta(s) 0.41 -1.18 -0.45; Ta(s) 1.70 1.32 -1.23; Ta(s) 0.40 3.90 -0.48"}}, "run_times": ["a search for a fragment's poses with the learned potential PET-MAD (99 atoms): 210 s on 16 vCPUs (AMD EPYC).", "a search for a step's saddles with the learned potential PET-MAD (100 atoms): 783 s on 16 vCPUs (Intel Xeon).", "rev-vdW-DF2 search for a saddle and its ends in our DFT code, with the learned potential PET-MAD choosing the steps (100 atoms): 1,201 s on 16 vCPUs (AMD EPYC).", "rev-vdW-DF2 relaxation of a slab in our DFT code (96 atoms): 72 s on 16 vCPUs (AMD EPYC).", "rev-vdW-DF2 single point on a slab in our DFT code, with a search for lower electronic states, 3 runs (96 to 100 atoms): 51 to 1,071 s each on 16 vCPUs (Intel Xeon).", "r²SCAN+rVV10 single point on a slab in our DFT code, with a search for lower electronic states, 2 runs (96 to 100 atoms): 514 to 554 s each on 16 vCPUs (Intel Xeon).", "optB88-vdW single point on a slab in our DFT code, with a search for lower electronic states, 2 runs (96 to 100 atoms): 78 to 92 s each on 16 vCPUs (AMD EPYC).", "RPBE single point on a slab in our DFT code, with a search for lower electronic states, 2 runs (96 to 100 atoms): 78 to 153 s each on 16 vCPUs (AMD EPYC, Intel Xeon).", "searches for saddles and their ends with a learned potential, and not DFT (100 atoms): 32 s on one shared H100.", "rev-vdW-DF2 force constants of an adsorbate by finite differences in our DFT code (100 atoms): 584 s on 16 vCPUs (AMD EPYC)."]}